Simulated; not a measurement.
{"formula": "C12H8O4", "space_group": "P-1", "property": "relaxed structure and formation energy", "method": {"name": "r²SCAN+rVV10", "program": "dft", "known_error": "On molecular and organic crystals with hydrogen in our tests, none with a Hubbard U, it put 14 formation energies 0.1 eV per atom below their measured enthalpies, and made volumes 5% too small, on average. Its competing phases and elements may have used any of our builds. Put on one zero, their energies agreed within 0.13 meV per atom in nine of ten, but about one magnetic run in fifty ended in another state."}, "notes": ["The hull is built from a list of measured and predicted phases of these elements, in the same method. Most of those were relaxed by a learned potential and then loosely by DFT, which in a few left the potential's cell as it was.", "The formation energy leaves out zero-point energy, which matters with so much hydrogen.", "The cohesive energy is relative to free atoms, and not to free molecules.", "An organic compound can lie far above the hull and still keep, since its bonds change only over high barriers.", "The groups are judged by their atoms' distances, and leave out bonds to metals.", "A label such as C1 counts that element's sites, in the structure's order.", "The formation energy is relative to graphite, H₂ molecules and O₂ molecules.", "Our list of phases has no other structure of this formula, so none was compared.", "In a crystal of molecules, the gap in r²SCAN+rVV10 was typically 35 to 45% narrower than by G₀W₀ in our tests."], "values": {"formation_energy_eV_per_atom": -0.341, "energy_above_hull_meV_per_atom": 192, "cohesive_energy_eV_per_atom": 5.45, "band_gap_eV": 2.49, "gap_is_direct": false, "least_direct_gap_eV": 2.55, "density_g_per_cm3": 1.43, "volume_Å3_per_atom": 10.47, "magnetic_order": "none", "covalent_groups_of_non_metals_per_formula_unit": {"C12H8O4": 1}, "dimensions_of_bonding": 0, "is_polar": false, "nearest_neighbours_Å": {"H–O": 1.01, "C–H": 1.08, "C–O": 1.23, "C–C": 1.37}, "neighbours": {"C1 and C2": "2 O at 1.23 to 1.31 Å (123 to 125° apart) and 1 C at 1.48 to 1.49 Å", "C3, C4, C6 and C9": "3 C at 1.38 to 1.49 Å", "C5, C7, C8, C10, C11 and C12": "1 H at 1.08 Å and 2 C at 1.37 to 1.42 Å (C–C–C 120 to 121°)", "H1 and H2": "1 O at 1.01 to 1.02 Å, facing 1 O at 1.55 to 1.61 Å (O–H···O 176 to 179°)", "H3, H4, H5, H6, H7 and H8": "1 C at 1.08 Å", "O1 and O2": "1 C at 1.23 Å", "O3 and O4": "1 H at 1.01 to 1.02 Å and 1 C at 1.31 Å"}, "lowest_mixture_of_other_formulas": [{"formula": "H2O", "space_group": "R-3", "share_of_atoms": 0.5, "formation_energy_eV_per_atom": -1.067, "structure_is_from": "the Materials Project"}, {"formula": "C", "share_of_atoms": 0.5}], "energy_above_that_mixture_meV_per_atom": 192}, "measured": ["Measured at an unlisted temperature: a = 7.256 Å, b = 9.027 Å, c = 9.234 Å, α = 111.80°, β = 106.08° and γ = 90.79° (Fitzgerald et al., Acta Crystallographica B, 1992; COD 2100786). The relaxed volume is 6.1% smaller. In the measured cell, the relaxed fractional coordinates put every atom but H within 0.13 Å of its measured place, and every H within 0.27 Å. A measured place of H is often rough, above all where it was found with X-rays, which hardly see H and put it too near the atom that it is bonded to.", "Measured: volume 11.15 Å³/atom (diffraction)."], "structure": {"cell": {"a": 7.053, "b": 8.841, "c": 9.151, "alpha": 112.9, "beta": 106.39, "gamma": 88.09}, "sites": [["C", "2i", 0.0974, 0.1946, 0.185], ["C", "2i", 0.1133, 0.1931, 0.5013], ["C", "2i", 0.1734, 0.345, 0.3408], ["C", "2i", 0.1868, 0.3436, 0.4942], ["C", "2i", 0.2145, 0.4969, 0.1723], ["C", "2i", 0.2286, 0.49, 0.3271], ["C", "2i", 0.2598, 0.4872, 0.6399], ["C", "2i", 0.2665, 0.6411, 0.1647], ["C", "2i", 0.3007, 0.6349, 0.4756], ["C", "2i", 0.3161, 0.6289, 0.6305], ["C", "2i", 0.3347, 0.7847, 0.3109], ["C", "2i", 0.3523, 0.7814, 0.4628], ["H", "2i", 0.0775, 0.0916, 0.6403], ["H", "2i", 0.1665, 0.9869, 0.0504], ["H", "2i", 0.1604, 0.3877, 0.0588], ["H", "2i", 0.2678, 0.4833, 0.7582], ["H", "2i", 0.2523, 0.6464, 0.0459], ["H", "2i", 0.37, 0.7398, 0.742], ["H", "2i", 0.3704, 0.8981, 0.3016], ["H", "2i", 0.4041, 0.891, 0.5761], ["O", "2i", 0.0262, 0.0746, 0.3738], ["O", "2i", 0.0728, 0.8208, 0.9061], ["O", "2i", 0.1439, 0.196, 0.6508], ["O", "2i", 0.2314, 0.0914, 0.1506]], "relaxed_in": "r²SCAN+rVV10", "before_relaxation": {"source": "a measured one from the Crystallography Open Database", "space_group": "P-1", "cell": {"a": 7.256, "b": 9.027, "c": 9.234, "alpha": 111.8, "beta": 106.08, "gamma": 90.79}, "sites": [["C", "2i", 0.0977, 0.1955, 0.1831], ["C", "2i", 0.1104, 0.1939, 0.4979], ["C", "2i", 0.1723, 0.3442, 0.3374], ["C", "2i", 0.1824, 0.3433, 0.4877], ["C", "2i", 0.2214, 0.4948, 0.1698], ["C", "2i", 0.2308, 0.4872, 0.3221], ["C", "2i", 0.2548, 0.4855, 0.6308], ["C", "2i", 0.277, 0.6356, 0.162], ["C", "2i", 0.3018, 0.629, 0.4669], ["C", "2i", 0.3129, 0.6233, 0.6186], ["C", "2i", 0.3451, 0.7754, 0.3045], ["C", "2i", 0.3591, 0.773, 0.4523], ["H", "2i", 0.077, 0.103, 0.638], ["H", "2i", 0.16, 0.987, 0.043], ["H", "2i", 0.1744, 0.4, 0.0711], ["H", "2i", 0.2628, 0.4846, 0.7356], ["H", "2i", 0.2698, 0.6388, 0.0576], ["H", "2i", 0.363, 0.7186, 0.7161], ["H", "2i", 0.3827, 0.8733, 0.2964], ["H", "2i", 0.4072, 0.8694, 0.5479], ["O", "2i", 0.0275, 0.0753, 0.3759], ["O", "2i", 0.0727, 0.8241, 0.9036], ["O", "2i", 0.1385, 0.2008, 0.6466], ["O", "2i", 0.2228, 0.1, 0.1479]]}}, "notes_on_the_results": {"notes": ["DFT reaches this structure both by itself and after a learned potential has taken the relaxation's first steps. No distortion of lower symmetry was looked for, except any that an order of spins or orbitals brings, so the crystal may be unstable against one.", "Its volume ends 6% smaller than in the measured structure from which it began. The calculation leaves out thermal and zero-point expansion.", "The strongest bonds, judged by their lengths, form separate C₁₂H₈O₄ groups, and the shortest contact between those is H–O at 1.55 Å. Between atoms other than H it is O–O at 2.57 Å.", "No moments survive from a start with parallel spins.", "The band gap is indirect, from the zone-boundary point k = (0.5, 0.5, −0.5) to the zone-boundary point k = (0, 0.5, 0). The least direct gap lies at a point near k = (0.42, 0.51, −0.35). Here k is in the reciprocal axes of the conventional cell."]}, "run_times": {"relaxation_and_ground_state": ["The learned potential PET-MAD, first guess at the structure, which DFT may not use (48 atoms): 44 s on 4 vCPUs (AMD EPYC).", "r²SCAN+rVV10 single point, 2 runs (48 atoms, spin-polarised): 17 s (18 k-points) and 23 s (24 k-points) on 16 vCPUs (Intel Xeon).", "r²SCAN+rVV10 relaxation, 4 runs (48 atoms): from 13 s (24 k-points, 2 steps) to 60 s (18 k-points, 14 steps) on 16 vCPUs (Intel Xeon), summing to 2.2 min.", "r²SCAN+rVV10 single point with band energies, 3 runs (48 atoms, 24 k-points): from 12 s (bands at 85 k-points) to 21 s (bands at 15 k-points) on 16 vCPUs, summing to 53 s.", "Together these used 63 vCPU-minutes."]}}